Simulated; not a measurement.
{"formula": "BaVSe3", "space_group": "P6_3/mmc", "property": "band gap", "method": {"name": "HSE06, without phonons or spin–orbit coupling", "program": "dft", "known_error": "In our tests HSE06 left no gap in two magnets that are measured to have one of about 1 eV or more."}, "notes": ["The calculation keeps the crystal's symmetry, so it could miss a gap that needs orbitals or charges to order, or atoms to pair.", "The remaining notes are on the crystal's structure and ground state.", "A real form can lie above another if it is made at high pressure or temperature. DFT can also misrank two forms, as r²SCAN puts rutile above anatase, and hcp Co above bcc.", "Without a U, r²SCAN can turn an insulating sulfide or selenide with moments into a metal, as r²SCAN did GaV₄S₈ in our tests, though most such metals had no gap in HSE06 either.", "r²SCAN can give a metal moments that are too large, or that the real one lacks, and can choose the wrong order."], "caution": "Some of these results are doubtful; see the notes after them.", "values": {"band_gap_eV": 0.0}, "structure": {"cell": {"a": 6.984, "c": 6.021}, "sites": [["Ba", "2c", "1/3", "2/3", 0.25], ["V", "2a", 0, 0, 0], ["Se", "6h", 0.8333, 0.6666, 0.25]], "relaxed_in": "r²SCAN", "starting_structure": "a measured one from the Crystallography Open Database"}, "ground_state": {"method": "r²SCAN", "program": "dft", "energy_above_hull_meV_per_atom": 21, "band_gap_eV": 0.0, "magnetic_order": "ferromagnetic"}, "notes_on_the_results": {"notes": ["It isn't counted as a half-metal in HSE06: the minority spin has a gap of 1.06 eV, but the Fermi level lies at or beyond its lower edge.", "HSE06's state is the lower of two that were found with the d or f orbitals filled differently, by 2 meV per atom.", "The remaining notes are on the crystal's structure and ground state.", "Another structure of this formula, one from the Materials Project in space group Cmc2_1, lies 15 meV per atom below the crystal."]}, "run_times": {"this_property": ["HSE06 single point with band energies (10 atoms, 80 k-points, bands at 7 k-points, spin-polarised): 4.1 min on 16 vCPUs (AMD EPYC).", "HSE06 single point with band energies (10 atoms, 80 k-points, bands at 7 k-points, spin-polarised): 2.8 min on 32 vCPUs (AMD EPYC).", "PBEsol+U single point, 8 runs (10 atoms, 3×3×3 k-mesh, spin-polarised): 5 to 66 s each on 4 vCPUs (AMD EPYC), summing to 3.1 min.", "PBEsol+U search for the lowest filling of the orbitals (10 atoms, 3×3×3 k-mesh, spin-polarised, light settings): 2.1 min on 4 vCPUs (AMD EPYC).", "Together these used 2.9 vCPU-hours."]}}